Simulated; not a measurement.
{"formula": "Rb2GdYTe4", "space_group": "P-3m1", "property": "refractive index and optical absorption", "method": {"name": "r²SCAN+rVV10 by independent particles, moved to HSE06's gap, without excitons, local fields, phonons or spin–orbit coupling", "program": "dft", "known_error": "We have no test on magnets, and in our tests on 54 other crystals with direct gaps over 1.2 eV, it missed the refractive index measured below the gap by 3% on average."}, "notes": ["In a magnet one shift for all transitions is crude, and those within an ion's own shell, which colour many such crystals, are missing. If p, d or f levels of Te form a band edge, spin–orbit coupling mixes them, which can brighten a weak or forbidden transition, though not one that parity forbids, and can shrink the spread between polarisations. r²SCAN+rVV10 misplaces the f levels of Gd, so the transitions from or to them are unreliable.", "The onsets share the error of HSE06's gap. In our tests on 150 semiconductors to which it gave 1 to 4 eV, HSE06 missed the measured gap by 0.3 eV on average, and was up to about 1 eV too narrow in ionic ones.", "The remaining notes are on the crystal's structure and ground state.", "The gap in r²SCAN+rVV10 is typically 20 to 30% too narrow, by our tests.", "With spin–orbit coupling a gap in r²SCAN+rVV10 is usually too narrow, so it needn't be nearer the real one than the gap without.", "r²SCAN+rVV10 can choose the wrong magnetic order, or give one to a crystal that really has none."], "caution": "Some of these results are doubtful; see the notes after them.", "structure": {"cell": {"a": 4.499, "c": 16.927}, "sites": [["Rb", "2d", "1/3", "2/3", 0.2508], ["Gd", "1a", 0, 0, 0], ["Y", "1b", 0, 0, 0.5], ["Te", "2d", "1/3", "2/3", 0.6005], ["Te", "2d", "1/3", "2/3", 0.8979]], "relaxed_in": "r²SCAN+rVV10", "starting_structure": "a calculated one from the Open Quantum Materials Database"}, "values": {"refractive_index_at_long_wavelengths": 2.47, "electronic_permittivity": 6.12, "refractive_index_at_589_nm": 2.79, "refractive_index_at_589_nm_by_polarisation": {"across c": 2.88, "along c": 2.61}, "birefringence_at_long_wavelengths": 0.139, "birefringence_at_589_nm": 0.288, "abbe_number": null, "onset_of_direct_absorption_at_1_per_μm_eV": 2.49, "onset_above_band_gap_eV": 0.48, "onset_of_direct_absorption_at_10_per_μm_eV": 2.85, "direct_absorption_at_589_nm_per_μm": 0.18, "efficiency_of_an_ideal_solar_cell_0.5_μm_thick_by_direct_absorption_percent": 13.0}, "ground_state": {"method": "r²SCAN+rVV10", "program": "dft", "energy_above_hull_meV_per_atom": 3, "magnetic_order": "antiferromagnetic"}, "notes_on_the_results": {"notes": ["Every transition is moved up by 0.35 eV, which makes the least direct gap 2.01 eV, as in HSE06. That is also its band gap.", "The transition across r²SCAN+rVV10's least direct gap is weak: its Kane energy 2|p|²/m is 0.15 eV, as a mean over polarisations (0.22 across c and 0.00 along c). That is summed over the 4 transitions within about 0.03 eV of the lowest. The first transition at that point whose mean Kane energy is 1 eV or more lies 0.80 eV higher.", "Direct absorption that is under 1 per μm, but can still matter in a thick piece, begins at the least direct gap of 2.01 eV.", "Some polarisation reaches 1 per μm at 2.22 eV, and at 2.67 eV all of them do, a spread of 0.45 eV. By axis, it is first reached at 2.41 eV across c and 2.67 eV along c.", "Up to 9 eV, the mean ε₂, smoothed by 0.1 eV, has peaks of 10 at 3.2 eV, 8.3 at 5.2 eV and 7.6 at 6.3 eV.", "Light of 589 nm lies above the direct gap, so the index there is the real part of a complex one, which we haven't tested and which can change fast with the wavelength. The mean index rises by 0.4069 from 656 to 486 nm, for an Abbe number of 4.4, which doesn't count, since the crystal absorbs at or near those wavelengths.", "Sunlight (AM1.5G) offers 14.3 mA/cm² above the band gap of 2.01 eV, of which a film 500 nm thick on a mirror, with no reflection at its front, absorbs 8.3. With only the radiative loss of a perfect absorber with that gap, a film's efficiency would be 13.0%.", "The order of its spins splits polarisations that the given structure makes alike, so the spread of the onsets is unsure, and the birefringence may owe something to that order.", "Spin–orbit coupling, which is left out, narrows the band gap by an estimated 0.27 eV, and may move the onsets by as much. The absorption at 589 nm could then be much stronger."]}, "run_times": {"this_property": ["HSE06 single point with band energies (16 atoms, 18 k-points, bands at 8 k-points, spin-polarised): 2.0 min on 32 vCPUs (Intel Xeon).", "PBEsol+U single point (16 atoms, 6 k-points, spin-polarised): 21 s on 4 vCPUs (Intel Xeon).", "HSE06 single point (16 atoms, 18 k-points, spin-polarised): 53 s on 32 vCPUs (Intel Xeon).", "r²SCAN+rVV10 single point with independent-particle optics (16 atoms, 150 k-points, 245 bands, k·p interpolation between the k-points, spin-polarised): 4.4 min on 16 vCPUs (Intel Xeon).", "r²SCAN+rVV10 single point with independent-particle optics (16 atoms, 150 k-points, 1 k-point for the optics, 68 empty bands, spin-polarised): 1.9 min on 16 vCPUs (Intel Xeon).", "Together these used 3.2 vCPU-hours."]}}